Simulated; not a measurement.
{"formula": "B4C", "space_group": "Cm", "property": "Bader charges", "method": {"name": "r²SCAN, with Bader's analysis of the density", "program": "our DFT code", "known_error": "In our tests on over 100 crystals, our DFT code's and VASP's mean charges of an element differed by 0.01 e in the median, and by about 0.3 e at most, in perchlorates, where our DFT code's match a calculation with all the electrons."}, "notes": ["Sites are numbered by element in the order of the structure's list, and are given only where an element's atoms differ by 0.05 e or more.", "A Bader charge is not an oxidation state: in a salt it's usually smaller, and in an alloy it also counts how the atoms share the space.", "Our own script averages the atoms' charges, and gives any maximum of the density on a bond between two like atoms of a non-metal or metalloid to those atoms.", "The remaining notes are on the crystal's structure and ground state.", "The gap in r²SCAN is typically 20 to 30% too narrow, by our tests."], "values": {"mean_charges_e": {"B": 0.61, "C": -2.46}, "charges_of_unlike_sites_e": {"B1": 0.84, "B2": 0.55, "B3": 0.53, "B4": 2.1, "B5": 0.07, "B6": 0.79, "B7": 0.5, "B8": 0.31, "C1": -2.08, "C2": -2.63, "C3": -2.66}, "mean_basin_volumes_Å3": {"B": 5.7, "C": 13.3}}, "structure": {"cell": {"a": 8.753, "b": 5.594, "c": 5.045, "beta": 118.8}, "sites": [["B", "2a", 0, 0, 0], ["B", "2a", 0.1852, 0, 0.6568], ["B", "2a", 0.3834, 0, 0.6312], ["B", "2a", 0.6939, 0, 0.8083], ["B", "4b", 0.0249, 0.1625, 0.324], ["B", "4b", 0.1327, 0.2568, 0.1185], ["B", "4b", 0.2509, 0.2543, 0.5141], ["B", "4b", 0.3566, 0.161, 0.304], ["C", "2a", 0.1965, 0, 0.9944], ["C", "2a", 0.5729, 0, 0.9232], ["C", "2a", 0.8177, 0, 0.701]], "relaxed_in": "r²SCAN", "starting_structure": "a calculated one from the Alexandria database"}, "ground_state": {"method": "r²SCAN", "program": "our DFT code", "energy_above_hull_meV_per_atom": 0, "magnetic_order": "none"}, "run_times": {"this_property": ["Our DFT code, r²SCAN single point with Bader charges (15 atoms, 392 k-points): 11 s on 16 vCPUs (AMD EPYC)."]}}